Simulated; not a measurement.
{"formula": "CuMn4S8", "space_group": "F-43m", "property": "orbital make-up of the electronic states", "method": {"name": "r²SCAN, with Löwdin's projections of the states", "program": "our DFT code", "known_error": "In our tests on 61 crystals, our DFT code and VASP agreed within 0.05 eV on a centre and 1 point on a share nine times in ten, but another choice of orbitals often changes a share by 10 to 60% of itself, and typically moves a centre by 0.1 eV, or by 0.3 for an early metal's d and 0.7 for a metal's p."}, "notes": ["Our DFT code projects the states on free atoms' orbitals, made orthogonal by Löwdin's method, and our own script averages over energy, so counts and shares are approximate.", "A shell's centre is the mean energy of the middle 80% of its filled states, over all its element's atoms, and its marks are the means around their 10% and 90% points. Its count includes its share of the bonds, so a formally empty shell has one too.", "Energies are from the Fermi level, and states are counted down to −12 eV, or −17 for S 3p. A shell may have gaps between its marks, so its centre is a mean and needn't be a level. Weight in a distant band can pull a mark far out, and the centre too.", "Densities of states are of both spins, and are converged to about 5%, except beside narrow peaks and in dips. Those at the Fermi level are averaged over about 0.1 eV, so beside a steep edge they take in its tail.", "The rest of the states lies in shells that aren't named, such as most elements' outer s, or in no orbital, as between the atoms. Most metals' empty p shells aren't projected on, so their neighbours' counts and shares take in part of that weight.", "The remaining notes are on the crystal's structure and ground state.", "Without a U, r²SCAN can turn an insulating sulfide or selenide with moments into a metal, as r²SCAN did GaV₄S₈ in our tests, though most such metals had no gap in HSE06 either.", "r²SCAN can give a metal moments that are too large, or that the real one lacks, and can choose the wrong order."], "values": {"filled_shells": {"Cu 3d": {"electrons_per_atom": 9.6, "centre_eV": -2.72, "lower_mark_eV": -4.6, "upper_mark_eV": -1.3}, "Mn 3d": {"electrons_per_atom": 5.2, "centre_eV": -4.0, "lower_mark_eV": -5.6, "upper_mark_eV": -2.3}, "S 3p": {"electrons_per_atom": 4.7, "centre_eV": -3.84, "lower_mark_eV": -6.0, "upper_mark_eV": -1.5}}, "states_at_the_fermi_level_per_eV_per_atom": 0.32, "mean_states_per_eV_per_atom_in_ranges_from_the_fermi_level": {"−1.5 to 0 eV": 0.3, "−0.3 to 0 eV": 0.22, "0 to 0.3 eV": 0.43, "0 to 1.5 eV": 0.82}, "shares_at_the_fermi_level_percent": {"S 3p": 53, "Mn 3d": 38, "Cu 3d": 3, "the rest": 6}, "states_at_the_fermi_level_per_eV_per_atom_of_its_element": {"Cu 3d": 0.11, "Mn 3d": 0.39, "S 3p": 0.27}}, "structure": {"cell": {"a": 9.762}, "sites": [["Cu", "4a", 0, 0, 0], ["Mn", "16e", 0.3784, 0.3784, 0.3784], ["S", "16e", 0.1329, 0.1329, 0.1329], ["S", "16e", 0.619, 0.619, 0.619]], "relaxed_in": "r²SCAN", "starting_structure": "a calculated one from the Alexandria database"}, "ground_state": {"method": "r²SCAN", "program": "our DFT code", "energy_above_hull_meV_per_atom": 6, "magnetic_order": "ferromagnetic"}, "notes_on_the_results": {"notes": ["Within 1.5 eV of the Fermi level the density of states, per eV and atom and averaged over about 0.1 eV, is highest (1.23) at +1.40 eV. Within 1.5 eV of the Fermi level it is lowest (0.15) at −0.40 eV."]}, "run_times": {"this_property": ["Our DFT code, r²SCAN single point with density of states (13 atoms, 7×7×7 k-mesh, 12×12×12 k-mesh for the density of states, spin-polarised): 57 s on 16 vCPUs (AMD EPYC)."]}}